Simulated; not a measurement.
{"formula": "Ca3Pd2Cu7", "space_group": "R-3m", "property": "electric field gradients and quadrupole couplings", "method": {"name": "r²SCAN", "program": "our DFT code", "known_error": "In our tests on 74 crystals, 83 quadrupole couplings of various elements lay typically 10% from the measured ones, and within 25% four times in five, though small ones can be far off."}, "notes": ["The gradients are for atoms at rest. Vzz is the tensor's principal value of largest size. A coupling is the size of eQVzz/h, for the isotope's tabulated quadrupole moment Q (Stone, IAEA, INDC(NDS)-0833, 2021). A site's number counts its element's sites in the structure's order.", "The gradient at Pd is what is left of large parts that cancel. In our repeats of gradients over 0.3 × 10²¹ V/m² that passed our other checks, our DFT code's and VASP's sizes differed by over a quarter at 3 of 36 sites of Pd and 12 of 55 of Pt."], "caution": "Some of these results are doubtful; see the notes after them.", "structure": {"cell": {"a": 5.144, "c": 25.578}, "sites": [["Ca", "3a", 0, 0, 0], ["Ca", "6c", 0, 0, 0.1403], ["Pd", "6c", 0, 0, 0.3323], ["Cu", "3b", 0, 0, 0.5], ["Cu", "18h", 0.166, 0.834, 0.4172]], "relaxed_in": "r²SCAN", "starting_structure": "a calculated one from the Alexandria database"}, "values": {"sites": {"Ca1": {"Vzz_1e21_V_per_m2": 4.16, "asymmetry": 0.0, "isotope": "43Ca", "quadrupole_coupling_size_MHz": 4.1, "highest_NQR_line_MHz": 0.879}, "Ca2": {"Vzz_1e21_V_per_m2": 0.19, "asymmetry": 0.0, "isotope": "43Ca", "quadrupole_coupling_size_MHz": 0.184, "highest_NQR_line_MHz": 0.039}, "Pd": {"Vzz_1e21_V_per_m2": -4.44, "asymmetry": 0.0, "isotope": "105Pd", "quadrupole_coupling_size_MHz": 70.9, "highest_NQR_line_MHz": 21.3}, "Cu1": {"Vzz_1e21_V_per_m2": -5.13, "asymmetry": 0.0, "Vzz_axis": "along c", "isotope": "63Cu", "quadrupole_coupling_size_MHz": 27.3, "highest_NQR_line_MHz": 13.6}, "Cu2": {"Vzz_1e21_V_per_m2": 4.72, "asymmetry": 0.73, "Vzz_axis": "at right angles to c", "isotope": "63Cu", "quadrupole_coupling_size_MHz": 25.1, "highest_NQR_line_MHz": 13.6}}}, "ground_state": {"method": "r²SCAN", "program": "our DFT code", "energy_above_hull_meV_per_atom": 64, "magnetic_order": "none"}, "notes_on_the_results": {"notes": ["By Löwdin's projections, Cu1's d orbitals hold 9.77 electrons, and dxy + dx²−y² − (dxz + dyz)/2 − dz² is +0.01, with z along the axis of Vzz; Cu2's d orbitals hold 9.76 electrons, and dxy + dx²−y² − (dxz + dyz)/2 − dz² is −0.01, with z along the axis of Vzz. These counts move charge from anions to cations, so they compare only between sites with like neighbours, and to about 0.03 electron. A positive imbalance makes Vzz more positive, but uneven p orbitals, which aren't counted, often outweigh it.", "At Ca1, Ca2 and Pd, a coarser mesh of k-points may change the gradient by up to a quarter, or by 0.04 × 10²¹ V/m² where it is small."]}, "run_times": {"this_property": ["Our DFT code, r²SCAN single point with electric field gradients (12 atoms, 1,323 k-points): 25 s on 16 vCPUs (Intel Xeon).", "Our DFT code, r²SCAN single point with electric field gradients (12 atoms, 500 k-points): 26 s on 4 vCPUs (Intel Xeon).", "Our DFT code, r²SCAN single point (12 atoms, 500 k-points): 40 s on 4 vCPUs (Intel Xeon).", "Together these used 11 vCPU-minutes."]}}